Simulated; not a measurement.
{"formula": "Ta5Nb4In2", "space_group": "C2/m", "property": "optical response and colour of a metal", "method": {"name": "r²SCAN", "program": "dft", "known_error": "In our tests on 21 metals, its reflectance near 633 nm missed the measured one by 4 percentage points in the median, but by 19 to 28 in copper, TiN and AuAl₂, and in an earlier test by 38 in VN."}, "notes": ["The spectrum is that of independent particles, without local fields or spin–orbit coupling. The free electrons' damping isn't calculated, but taken as 0.1 eV. The transitions between bands are smeared by 0.1 eV, and their lifetimes, which would smooth peaks and dips, are left out.", "A reflectance is a flat surface's at normal incidence, and the colour is that of its mirror reflection in daylight. They and ε are means over polarisations. The film is free-standing and has that mean ε, and the sunlight is AM1.5G. The sphere is far smaller than the wavelength, and a value for a range is a mean over photon energy.", "The lowest plasmon is taken as the first energy at which ε₁ rises through zero with an ε₂ under 2, or under 5 if that zero is sharp. The strongest peak of energy loss can lie far higher. Over 8 eV ε₁ often grazes zero, so the plasmon can be many eV wide, and another zero could have counted. Its energy hasn't been tested against measurement."], "structure": {"cell": {"a": 10.315, "b": 3.486, "c": 11.876, "beta": 106.51}, "sites": [["Ta", "2a", 0, 0, 0], ["Ta", "4i", 0.194, 0, 0.2761], ["Ta", "4i", 0.3609, 0, 0.5472], ["Nb", "4i", 0.0868, 0, 0.6296], ["Nb", "4i", 0.2831, 0, 0.9145], ["In", "4i", 0.4548, 0, 0.184]], "relaxed_in": "r²SCAN", "starting_structure": "a calculated one from the Alexandria database"}, "values": {"unscreened_plasma_energy_of_free_electrons_eV": 3.58, "least_unscreened_plasma_energy_over_polarisations_eV": 2.32, "polarisation_of_plasmon_and_onset": "in the direction in which the crystal conducts best", "lowest_plasmon_eV": 20.06, "interband_onset_eV": null, "reflectance_percent": {"450 nm": 49, "550 nm": 55, "633 nm": 58, "650 nm": 58}, "permittivity_at_633_nm": {"ε1": -1.6, "ε2": 24}, "interband_ε2": {"0.5 eV": 100, "0.75 eV": 66, "1 eV": 46, "1.25 eV": 31, "1.5 eV": 27, "2 eV": 23, "3 eV": 16, "5 eV": 14}, "plasmonic_quality_−ε1/ε2_at_633_nm": 0.07, "colour_CIELAB": {"L*": 79, "a*": 0, "b*": 5, "C*": 5}, "sunlight_absorbed_by_an_opaque_piece_percent": 39, "daylight_through_a_10_nm_film_percent": 21, "width_of_hyperbolic_range_eV": 0.0, "absorption_of_a_small_sphere_in_water_um2_per_um3": {"400 to 700 nm": 14, "700 to 1350 nm": 4.6}, "mean_interband_ε2_from_800_to_2500_nm": 50}, "ground_state": {"method": "r²SCAN", "program": "dft", "energy_above_hull_meV_per_atom": 79, "magnetic_order": "none"}, "notes_on_the_results": {"notes": ["The free electrons' plasma energy is 3.58 eV (4.9 along b, 2.9 perpendicular to the bc plane and 2.3 along c). The plasmon is given for light polarised in the direction in which the crystal conducts best. That polarisation's ε₁ first rises through zero at 2.43 eV, but with an ε₂ of 18 that is too damped to count as a plasmon. The lowest zero that is sharp, or has little loss, is the plasmon at 20.06 eV.", "For light polarised in the direction in which the crystal conducts best, the ε₂ of the transitions between bands is already over 1 at 0.3 eV, the lowest energy that is looked at, so no onset is given. A clear window, in which it stays under 1 just above the plasmon, is looked for only where the plasmon lies under 5 eV.", "At 633 nm, by axis, ε is −5.2 + 26i at 41° from a, −0.96 + 20i along b and 1.4 + 26i at 24° from c. Depending on the polarisation, the reflectance runs from 55 to 61%, a contrast of 7 points by the unrounded values.", "The absorption of a small sphere of it in water has no strong, clear peak between 0.5 and 5 eV, but rises to 38 μm² per μm³ by 5 eV. The sphere's plasmon needs ε₁ near −3.5 and a small ε₂.", "From 3.89 eV to 4.68 eV, ε₁ is negative for one polarisation and positive for another, and that is the widest of several such stretches. But to count as hyperbolic it has to be larger in size than ε₂ in both, and no such range is 0.05 eV wide. Within that stretch it comes nearest at 4.01 eV, where ε is −1.1 + 16i nearly perpendicular to the bc plane and 1.1 + 16i at 3° from c."]}, "run_times": {"this_property": ["r²SCAN single point with independent-particle optics (11 atoms, 400 k-points, 100-point k-mesh for the optics, 179 bands, k·p interpolation between the k-points): 77 s on 16 vCPUs (Intel Xeon)."]}}